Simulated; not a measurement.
{"formula": "Ba3Pb2TeO9", "space_group": "P-1", "property": "relaxed structure and formation energy", "method": {"name": "r²SCAN", "program": "dft", "known_error": "On oxides and halides in our tests, it missed measured formation enthalpies by 0.07 eV per atom and volumes by 1% on average. Its competing phases and elements may have used any of our builds. Put on one zero, their energies agreed within 0.13 meV per atom in nine of ten, but about one magnetic run in fifty ended in another state."}, "notes": ["A learned potential took the relaxation's first steps, and DFT finished it. No distortion of lower symmetry was looked for, except any that an order of spins or orbitals brings, so the crystal may be unstable against one.", "The values with spin–orbit coupling rest on a further run, with no atom moved. All the others leave it out. In our tests on four compounds of Pb, formation energies lay 0.12 eV per atom below measured enthalpies on average without the coupling, and 0.03 below with it.", "The hull is built from a list of measured and predicted phases of these elements, in the same method. Most of those were relaxed by a learned potential and then loosely by DFT, which in a few left the potential's cell as it was.", "Without spin–orbit coupling, which lowers free atoms of Tl, Pb, Bi and Po, the cohesive energy is too high.", "A label such as Ba1 counts that element's sites, in the structure's order.", "The formation energy is relative to bcc Ba, fcc Pb, trigonal Te and O₂ molecules.", "Our list of phases has no other structure of this formula, so none was compared."], "values": {"formation_energy_eV_per_atom": -2.04, "energy_above_hull_meV_per_atom": 2, "cohesive_energy_eV_per_atom": 4.68, "band_gap_eV": 0.75, "gap_is_direct": false, "least_direct_gap_eV": 1.1, "density_g_per_cm3": 7.54, "volume_Å3_per_atom": 16.11, "magnetic_order": "none", "formation_energy_with_spin_orbit_eV_per_atom": -1.998, "band_gap_with_spin_orbit_eV": 0.72, "least_direct_gap_with_spin_orbit_eV": 1.08, "dimensions_of_bonding": 3, "is_polar": false, "nearest_neighbours_Å": {"Te–O": 1.94, "Pb–O": 2.08, "Ba–O": 2.7}, "neighbours": {"Ba1": "12 O at 2.70 to 3.41 Å [distorted BaO₁₂ cuboctahedron]", "Ba2": "10 O at 2.76 to 3.33 Å [2 more O at 3.51 to 3.52 Å]", "Ba3": "11 O at 2.71 to 3.30 Å [1 more O at 3.48 Å]", "Pb1 and Pb2": "6 O at 2.08 to 2.33 Å [PbO₆ octahedron]", "Pb3": "6 O at 2.27 to 2.50 Å [PbO₆ octahedron, uneven bonds, angles 86 to 95°]", "Te": "6 O (5 at 1.94 and 1 at 1.98 Å) [TeO₆ octahedron]", "O1 and O7": "1 Te at 1.94 Å, 1 Pb at 2.44 to 2.47 Å and 3 Ba at 2.70 to 3.24 Å", "O2, O3 and O5": "1 Te at 1.94 to 1.98 Å, 1 Pb at 2.33 to 2.50 Å (Te–O–Pb 160 to 166°) and 4 Ba (2 at 2.80 to 2.87 and 2 at 3.25 to 3.41 Å)", "O4": "2 Pb at 2.13 and 2.23 Å (163° apart) and 4 Ba (2 at 2.79 to 2.82 and 2 at 3.23 to 3.30 Å)", "O6 and O8": "2 Pb at 2.08 to 2.27 Å (161 to 169° apart) and 4 Ba at 2.71 to 3.36 Å", "O9": "1 Te at 1.94 Å, 1 Pb at 2.44 Å (Te–O–Pb 159°) and 3 Ba (1 at 2.74, 1 at 2.89 and 1 at 3.27 Å)"}, "shortest_distances_of_other_pairs_Å": {"Ba–Te": 3.69, "Ba–Pb": 3.69}, "lowest_mixture_of_other_formulas": [{"formula": "Ba2PbTeO6", "space_group": "C2/m", "share_of_atoms": 0.667, "formation_energy_eV_per_atom": -2.107, "structure_is_by_analogy": true}, {"formula": "BaPbO3", "space_group": "Imma", "share_of_atoms": 0.333, "formation_energy_eV_per_atom": -1.915, "structure_is_from": "the Materials Project"}], "energy_above_that_mixture_meV_per_atom": 2}, "structure": {"cell": {"a": 6.091, "b": 6.101, "c": 13.654, "alpha": 78.14, "beta": 77.02, "gamma": 89.83}, "sites": [["Ba", "2i", 0.0784, 0.5741, 0.837], ["Ba", "2i", 0.2508, 0.7572, 0.4991], ["Ba", "2i", 0.4155, 0.9182, 0.1641], ["Pb", "1a", 0, 0, 0], ["Pb", "1e", 0.5, 0.5, 0], ["Pb", "2i", 0.3337, 0.3379, 0.3328], ["Te", "2i", 0.1675, 0.1599, 0.6708], ["O", "2i", -0.0008, 0.5693, 0.3454], ["O", "2i", 0.0576, 0.1119, 0.8219], ["O", "2i", 0.094, 0.0129, 0.3354], ["O", "2i", 0.2081, 0.2828, -0.0024], ["O", "2i", 0.2748, 0.2035, 0.5231], ["O", "2i", 0.2875, 0.7988, 0.9863], ["O", "2i", 0.3351, 0.8894, 0.6877], ["O", "2i", 0.3939, 0.4423, 0.1592], ["O", "2i", 0.4279, 0.3334, 0.6769]], "relaxed_in": "r²SCAN", "before_relaxation": {"source": "a guess, made by putting other elements into another crystal's structure, and relaxing or resizing it with learned potentials", "space_group": "P-1", "cell": {"a": 6.08, "b": 6.12, "c": 13.638, "alpha": 77.94, "beta": 77.25, "gamma": 89.66}, "sites": [["Ba", "2i", 0.0775, 0.5753, 0.8372], ["Ba", "2i", 0.2501, 0.7559, 0.4973], ["Ba", "2i", 0.4161, 0.9159, 0.1652], ["Pb", "1a", 0, 0, 0], ["Pb", "1e", 0.5, 0.5, 0], ["Pb", "2i", 0.3361, 0.336, 0.3327], ["Te", "2i", 0.1663, 0.1613, 0.6708], ["O", "2i", 0.0048, 0.5703, 0.3526], ["O", "2i", 0.0525, 0.1291, 0.821], ["O", "2i", 0.0933, 0.0195, 0.3327], ["O", "2i", 0.2117, 0.2776, 0.0006], ["O", "2i", 0.2764, 0.1919, 0.5233], ["O", "2i", 0.2859, 0.7958, 0.9785], ["O", "2i", 0.3387, 0.8942, 0.6951], ["O", "2i", 0.3875, 0.4576, 0.1597], ["O", "2i", 0.4257, 0.342, 0.6739]]}}, "notes_on_the_results": {"notes": ["Through its 12 O, Ba1 shares faces with 6 Ba, 6 Pb and 2 Te, and corners with 11 Ba. Through its 10 O, Ba2 shares faces with 3 Ba, 2 Pb and 2 Te, edges with 3 Ba, 2 Pb and 2 Te, and corners with 9 Ba. Through its 11 O, Ba3 shares faces with 5 Ba, 5 Pb and 1 Te, edges with 1 Ba, 1 Pb and 1 Te, and corners with 10 Ba. Through its 6 O, Pb1 shares faces with 8 Ba, and corners with 4 Pb (Pb–O–Pb 161 to 163°) and 2 Te. Through its 6 O, Pb2 shares faces with 8 Ba, and corners with 6 Pb (Pb–O–Pb 161 to 169°). Through its 6 O, Pb3 shares faces with 5 Ba, edges with 3 Ba, and corners with 1 Pb (Pb–O–Pb 169°) and 5 Te. Through its 6 O, Te shares faces with 5 Ba, edges with 3 Ba, and corners with 6 Pb.", "No moments survive from a start with parallel spins.", "The band gap is indirect, from the zone-boundary point k = (0.5, 0.5, 0.5) to Γ. The least direct gap lies at Γ. Here k is in the reciprocal axes of the conventional cell.", "At its size, the gap in r²SCAN is typically 20 to 40% too narrow, by our tests, and can be under half the real one."]}, "run_times": {"relaxation_and_ground_state": ["The learned potential PET-MAD, first guess at the structure, which DFT may not use (30 atoms): 11 s on 4 vCPUs (AMD EPYC).", "r²SCAN single point, 3 runs (30 atoms): from 18 s (32 k-points) to 37 s (100 k-points) on 16 vCPUs (Intel Xeon), summing to 79 s.", "r²SCAN relaxation (30 atoms, 50 k-points, 9 steps): 34 s on 16 vCPUs (AMD EPYC).", "r²SCAN single point with band energies, 3 runs (30 atoms, 48 k-points): from 24 s (bands at 15 k-points) to 59 s (bands at 185 k-points) on 16 vCPUs (Intel Xeon), summing to 1.9 min.", "r²SCAN+SOC single point with band energies (30 atoms, 32 k-points, bands at 13 k-points): 51 s on 16 vCPUs (Intel Xeon).", "Together these used 74 vCPU-minutes."]}}